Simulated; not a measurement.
{"material": "amorphous Al₀.₈P₀.₂O₁.₇ on Si", "family": "amorphous insulators on silicon, germanium and other cubic channels", "design": {"channel": "Si", "host": "Al", "guest": "P", "share": 0.2, "nitrogen": 0}, "what": "one periodic stack of amorphous Al₀.₈P₀.₂O₁.₇ and Si(001), with two interfaces", "formula": "Al40O101P10Si88", "method": "A stack is periodic, with two abrupt interfaces on Si(001), and has no native oxide, interlayer, hydrogen or fixed charge. The insulator has just enough extra anions to take the electrons of the faces' cut bonds. The insulator was melted and quenched between the faces by the learned potential PET-MAD, with every mass set to 25 u, under restraints that keep the channel whole, its back bonds free of anions, the anions apart and the film unpolarised. Then r²SCAN relaxed it for up to about eight steps at one k-point, with the channel's inner planes held, and lined up the two sides by the potentials at their atoms. The insulator's edges are medians over 6 cells of the glass alone, which PET-MAD quenched and r²SCAN relaxed. They are from PBE0 with 1/ε∞ of exact exchange, in one snapshot of PET-MAD's zero-point and 300 K vibrations. The channel's edges are HSE06's at r²SCAN's lattice, with the valence edge raised as spin–orbit coupling raises r²SCAN's. The code is our DFT code, but for the channel's lattice and spin–orbit shift and the glass's ε∞, which are VASP's.", "check_against_measurements": {"summary": "This method failed its check, against internal photoemission from one group on 12 channels and photoemission from seven groups on silicon. Between channels, a change in the insulator's conduction edge over the channel's valence edge was 0.68 eV off (root mean square), where 0.5 was allowed and predicting no change gives 0.70. A change of insulator was 0.69 eV off for electrons, against 0.64, and 0.87 for holes, against 0.92. Without silica, both were about twice as far off as predicting no change. Against internal photoemission, the conduction edges of insulators other than silica lay 0.5 eV too low on silicon, on average, and 0.5 eV too high on germanium. Barriers for holes were 0.7 eV too high on average, and Al₂O₃'s and HfO₂'s on silicon 0.9 to 2.3 eV too high. Nine of the alloy channels weren't compared, SiGe among them. The channel's gap, which the barrier for electrons subtracts, is unchecked, as are the density, the permittivity and the bonds.", "properties": {}}, "caveats": ["The potential feels no long-range field, and it sets where the ions near the interface end up, and so the interface's dipole. Melting eight pairs again in r²SCAN moved their mean barriers by up to 0.7 eV, and the standard errors leave that out.", "A stack has a gap if r²SCAN gives it over 0.3 eV at its one k-point. The others are averaged in, and the mean is unsound if they are the majority.", "By our own rule, a cell is partly crystallised if its cations' strongest Bragg peak is over half a perfect crystal's. Glassy ones have 0.15 to 0.4 of it, and some lie between.", "The hybrid's gaps of these glasses can miss those of real films by about 2 eV either way. Silica's is 9.9 eV against a measured 8.9 (Afanas'ev and Stesmans, 2000)."], "why_null": "On silicon, melts by this potential put the conduction edges of Al₂O₃, AlN and ZrO₂ 0.9 to 1.7 eV below those from internal photoemission, so such melts' barriers are left null where the cations are mostly Al or mostly Zr.", "against_photoemission": "This very pair wasn't compared. In the check's Al₂O₃ on Si, the insulator's conduction edge over the channel's valence edge is 1.37 eV below the median of 4 series of measurements (whose values span 0.6 eV), and the barrier for holes is 1.87 eV above the median of 6 series of measurements (whose values span 1.0 eV). This design may miss by another amount.", "this_stack": {"electron_barrier_ev": null, "hole_barrier_ev": null, "r2scan_gap_at_one_k_point_ev": 0.482}, "mean_of_all_stacks": {"electron_barrier_ev": null, "hole_barrier_ev": null, "percent_with_a_gap": 30.0}, "partly_crystallised": false, "strongest_bragg_peak_of_the_cations": 0.235, "mean_atom_of_the_channel_faces": {"bonds_to_insulator_anions": 2.0, "bonds_to_insulator_cations": 0.0, "bonds_along_the_face": 0.0, "share_with_under_four_bonds": 0.0}, "largest_force_left_ev_angstrom": 0.067, "quench_ps": 14.1, "structure_from_learned_potential": {"lattice_angstrom": [[10.88, 0.0, 0.0], [0.0, 10.88, 0.0], [0.0, 0.0, 32.621]], "sites_fractional": [["Si", 0.9779, 0.9796, 0.4183], ["Si", 0.2627, 0.2829, 0.4221], ["Si", 0.9725, 0.4902, 0.418], ["Si", 0.2828, 0.7608, 0.4211], ["Si", 0.476, 0.987, 0.4261], ["Si", 0.7653, 0.2788, 0.4142], ["Si", 0.4851, 0.4787, 0.4171], ["Si", 0.7716, 0.7737, 0.4154], ["Si", 0.1226, 0.3821, 0.3773], ["Si", 0.3716, 0.1304, 0.381], ["Si", 0.1275, 0.8684, 0.3795], ["Si", 0.3831, 0.6267, 0.3751], ["Si", 0.6226, 0.3772, 0.3717], ["Si", 0.8756, 0.1271, 0.3762], ["Si", 0.6213, 0.8854, 0.3787], ["Si", 0.8754, 0.6313, 0.3732], ["Si", 0.0023, 0.2516, 0.3346], ["Si", 0.2496, 0.0013, 0.337], ["Si", 0.0058, 0.752, 0.3336], ["Si", 0.2501, 0.504, 0.3347], ["Si", 0.4965, 0.2454, 0.3343], ["Si", 0.7479, 0.0035, 0.3347], ["Si", 0.5056, 0.7545, 0.3345], ["Si", 0.7499, 0.5039, 0.3326], ["Si", 0.125, 0.125, 0.2918], ["Si", 0.375, 0.375, 0.2918], ["Si", 0.125, 0.625, 0.2918], ["Si", 0.375, 0.875, 0.2918], ["Si", 0.625, 0.125, 0.2918], ["Si", 0.875, 0.375, 0.2918], ["Si", 0.625, 0.625, 0.2918], ["Si", 0.875, 0.875, 0.2918], ["Si", 0.0, 0.0, 0.2501], ["Si", 0.25, 0.25, 0.2501], ["Si", 0.0, 0.5, 0.2501], ["Si", 0.25, 0.75, 0.2501], ["Si", 0.5, 0.0, 0.2501], ["Si", 0.75, 0.25, 0.2501], ["Si", 0.5, 0.5, 0.2501], ["Si", 0.75, 0.75, 0.2501], ["Si", 0.125, 0.375, 0.2084], ["Si", 0.375, 0.125, 0.2084], ["Si", 0.125, 0.875, 0.2084], ["Si", 0.375, 0.625, 0.2084], ["Si", 0.625, 0.375, 0.2084], ["Si", 0.875, 0.125, 0.2084], ["Si", 0.625, 0.875, 0.2084], ["Si", 0.875, 0.625, 0.2084], ["Si", 0.0, 0.25, 0.1668], ["Si", 0.25, 0.0, 0.1668], ["Si", 0.0, 0.75, 0.1668], ["Si", 0.25, 0.5, 0.1668], ["Si", 0.5, 0.25, 0.1668], ["Si", 0.75, 0.0, 0.1668], ["Si", 0.5, 0.75, 0.1668], ["Si", 0.75, 0.5, 0.1668], ["Si", 0.125, 0.125, 0.1251], ["Si", 0.375, 0.375, 0.1251], ["Si", 0.125, 0.625, 0.1251], ["Si", 0.375, 0.875, 0.1251], ["Si", 0.625, 0.125, 0.1251], ["Si", 0.875, 0.375, 0.1251], ["Si", 0.625, 0.625, 0.1251], ["Si", 0.875, 0.875, 0.1251], ["Si", 0.0008, 0.0018, 0.0822], ["Si", 0.2489, 0.2507, 0.0812], ["Si", 0.0032, 0.4988, 0.0835], ["Si", 0.2503, 0.7493, 0.085], ["Si", 0.4997, 0.002, 0.0833], ["Si", 0.7479, 0.2536, 0.0834], ["Si", 0.5006, 0.498, 0.0828], ["Si", 0.7527, 0.7499, 0.0835], ["Si", 0.1258, 0.3783, 0.0391], ["Si", 0.3783, 0.1281, 0.0396], ["Si", 0.1294, 0.8727, 0.0426], ["Si", 0.3736, 0.6247, 0.0436], ["Si", 0.6199, 0.373, 0.0393], ["Si", 0.8802, 0.1368, 0.0421], ["Si", 0.6326, 0.8797, 0.0429], ["Si", 0.8841, 0.6307, 0.0425], ["Si", 0.9774, 0.2804, 0.9964], ["Si", 0.2814, 0.9692, 0.0035], ["Si", 0.0284, 0.7334, 0.9988], ["Si", 0.234, 0.5248, 0.9991], ["Si", 0.5186, 0.227, 0.9942], ["Si", 0.7366, 0.031, 0.0035], ["Si", 0.4859, 0.7681, 0.0061], ["Si", 0.7728, 0.4858, 0.0054], ["O", 0.0517, 0.364, 0.6195], ["O", 0.6257, 0.1227, 0.9902], ["O", 0.5852, 0.8636, 0.757], ["Al", 0.4995, 0.0388, 0.7395], ["Al", 0.6163, 0.2919, 0.495], ["O", 0.495, 0.1727, 0.8589], ["Al", 0.1835, 0.6989, 0.8766], ["O", 0.73, 0.0976, 0.8399], ["O", 0.266, 0.7575, 0.5452], ["O", 0.6808, 0.3354, 0.695], ["Al", 0.695, 0.6514, 0.8518], ["P", 0.7016, 0.3496, 0.7782], ["Al", 0.4341, 0.9378, 0.6619], ["O", 0.0488, 0.919, 0.5697], ["O", 0.6478, 0.1845, 0.6294], ["O", 0.9338, 0.4057, 0.8848], ["Al", 0.7922, 0.2475, 0.865], ["O", 0.3031, 0.3441, 0.5797], ["O", 0.5447, 0.917, 0.8467], ["O", 0.7162, 0.3488, 0.8258], ["O", 0.6908, 0.2771, 0.9033], ["O", 0.2149, 0.2733, 0.6668], ["O", 0.0004, 0.4809, 0.8155], ["O", 0.558, 0.3954, 0.5743], ["P", 0.654, 0.6582, 0.9393], ["O", 0.9133, 0.2795, 0.6704], ["O", 0.4773, 0.77, 0.4978], ["O", 0.343, 0.4969, 0.7306], ["O", 0.722, 0.4199, 0.5065], ["O", 0.8622, 0.3902, 0.4268], ["O", 0.4794, 0.0703, 0.7915], ["O", 0.9459, 0.1837, 0.8698], ["O", 0.1872, 0.0749, 0.6037], ["O", 0.265, 0.6811, 0.4623], ["O", 0.1693, 0.5871, 0.7689], ["O", 0.9792, 0.7936, 0.9568], ["Al", 0.4145, 0.3836, 0.5446], ["O", 0.355, 0.5029, 0.8054], ["Al", 0.8383, 0.3888, 0.7034], ["O", 0.3878, 0.87, 0.9896], ["O", 0.6474, 0.6564, 0.5317], ["O", 0.1107, 0.0164, 0.8955], ["O", 0.1698, 0.8749, 0.7609], ["O", 0.8114, 0.5479, 0.6913], ["O", 0.3688, 0.8816, 0.4297], ["O", 0.5223, 0.0336, 0.4696], ["O", 0.9373, 0.2572, 0.4997], ["Al", 0.1396, 0.6618, 0.658], ["Al", 0.3598, 0.5463, 0.6767], ["O", 0.3643, 0.7056, 0.7674], ["Al", 0.3331, 0.7443, 0.596], ["O", 0.8259, 0.3782, 0.7588], ["O", 0.1595, 0.78, 0.8311], ["O", 0.478, 0.1854, 0.7121], ["O", 0.0225, 0.2388, 0.952], ["Al", 0.556, 0.6721, 0.649], ["Al", 0.109, 0.7732, 0.5598], ["O", 0.4492, 0.4155, 0.8828], ["Al", 0.2109, 0.3784, 0.6187], ["O", 0.4351, 0.3868, 0.6712], ["O", 0.4015, 0.6345, 0.6303], ["O", 0.3683, 0.3889, 0.4278], ["Al", 0.6609, 0.8663, 0.7088], ["Al", 0.5511, 0.0466, 0.5226], ["O", 0.6433, 0.1791, 0.5359], ["O", 0.9908, 0.687, 0.6772], ["Al", 0.3719, 0.2351, 0.674], ["Al", 0.0236, 0.5219, 0.7634], ["O", 0.0451, 0.9749, 0.8162], ["O", 0.6151, 0.6092, 0.8978], ["O", 0.1297, 0.6282, 0.9865], ["Al", 0.4149, 0.0279, 0.8449], ["P", 0.9591, 0.5202, 0.8581], ["Al", 0.0701, 0.347, 0.6761], ["Al", 0.3418, 0.0413, 0.5969], ["O", 0.3061, 0.5947, 0.8804], ["O", 0.7247, 0.7962, 0.8294], ["O", 0.4988, 0.7559, 0.5739], ["O", 0.0505, 0.6052, 0.8799], ["O", 0.527, 0.5898, 0.6945], ["Al", 0.5698, 0.8023, 0.8057], ["O", 0.2208, 0.0061, 0.9589], ["O", 0.0226, 0.7025, 0.5218], ["Al", 0.3484, 0.6736, 0.5078], ["Al", 0.6914, 0.5722, 0.4843], ["O", 0.3846, 0.939, 0.7146], ["O", 0.4145, 0.5509, 0.5389], ["O", 0.7932, 0.7761, 0.7044], ["Al", 0.7157, 0.9412, 0.8541], ["P", 0.3084, 0.5723, 0.7681], ["O", 0.814, 0.3172, 0.5798], ["O", 0.2784, 0.973, 0.8196], ["Al", 0.9847, 0.0276, 0.8631], ["O", 0.9604, 0.4906, 0.5352], ["O", 0.1902, 0.2442, 0.4624], ["P", 0.0769, 0.0564, 0.5751], ["O", 0.1863, 0.342, 0.8918], ["Al", 0.6559, 0.2644, 0.5837], ["O", 0.5573, 0.5208, 0.4574], ["Al", 0.5948, 0.1574, 0.8155], ["P", 0.1637, 0.9013, 0.8069], ["Al", 0.5625, 0.5614, 0.5729], ["O", 0.4608, 0.3084, 0.5016], ["O", 0.8357, 0.586, 0.8547], ["O", 0.1128, 0.1132, 0.5346], ["O", 0.7202, 0.7002, 0.4535], ["O", 0.6832, 0.2307, 0.4511], ["P", 0.5673, 0.7807, 0.5332], ["O", 0.6609, 0.2161, 0.7699], ["P", 0.2264, 0.9591, 0.9138], ["Al", 0.4342, 0.5463, 0.8494], ["O", 0.3481, 0.8888, 0.6203], ["Al", 0.0641, 0.1731, 0.4873], ["O", 0.0335, 0.043, 0.4576], ["O", 0.5616, 0.8303, 0.6665], ["O", 0.9243, 0.6448, 0.7498], ["O", 0.72, 0.5568, 0.963], ["Al", 0.6271, 0.183, 0.6814], ["O", 0.8061, 0.9879, 0.9631], ["O", 0.0163, 0.5522, 0.4615], ["O", 0.6395, 0.0301, 0.7053], ["O", 0.4705, 0.261, 0.9493], ["O", 0.6361, 0.901, 0.5328], ["O", 0.2168, 0.8185, 0.9121], ["O", 0.9667, 0.1179, 0.5964], ["O", 0.2563, 0.7133, 0.6916], ["O", 0.7368, 0.7669, 0.9302], ["Al", 0.2986, 0.4416, 0.9069], ["O", 0.0182, 0.4257, 0.7195], ["O", 0.4056, 0.0964, 0.6449], ["O", 0.5394, 0.6988, 0.9633], ["O", 0.8611, 0.9338, 0.8829], ["Al", 0.5543, 0.4356, 0.7081], ["O", 0.4264, 0.0472, 0.5543], ["O", 0.1602, 0.7169, 0.6087], ["Al", 0.924, 0.2631, 0.6148], ["Al", 0.2918, 0.8113, 0.732], ["O", 0.2037, 0.5068, 0.6556], ["O", 0.2998, 0.4755, 0.9588], ["Al", 0.0426, 0.2879, 0.9015], ["O", 0.3446, 0.0064, 0.8951], ["O", 0.8708, 0.3857, 0.9887], ["Al", 0.8636, 0.3621, 0.5286], ["P", 0.8798, 0.664, 0.7054], ["O", 0.6, 0.4369, 0.7634], ["O", 0.8746, 0.8752, 0.43], ["Al", 0.861, 0.8715, 0.934], ["Al", 0.5328, 0.2797, 0.8997], ["O", 0.6495, 0.6026, 0.6148], ["P", 0.9404, 0.5973, 0.5038], ["O", 0.5485, 0.647, 0.8264]]}, "structure_after_r2scan": {"lattice_angstrom": [[10.88, 0.0, 0.0], [0.0, 10.88, 0.0], [0.0, 0.0, 32.621]], "sites_fractional": [["Si", 0.981, 0.9747, 0.4173], ["Si", 0.2643, 0.2816, 0.4222], ["Si", 0.9714, 0.4848, 0.4173], ["Si", 0.2856, 0.7527, 0.4204], ["Si", 0.477, 0.9796, 0.4252], ["Si", 0.7651, 0.2737, 0.4139], ["Si", 0.4913, 0.4728, 0.4171], ["Si", 0.7731, 0.7705, 0.4162], ["Si", 0.124, 0.381, 0.3769], ["Si", 0.3715, 0.1267, 0.3812], ["Si", 0.13, 0.8632, 0.3786], ["Si", 0.3875, 0.6214, 0.3743], ["Si", 0.6239, 0.3728, 0.3702], ["Si", 0.8774, 0.1245, 0.3755], ["Si", 0.6231, 0.8816, 0.3784], ["Si", 0.8754, 0.6286, 0.3731], ["Si", 0.0026, 0.2513, 0.3348], ["Si", 0.2497, 0.9994, 0.337], ["Si", 0.0047, 0.7502, 0.3336], ["Si", 0.2507, 0.5027, 0.3346], ["Si", 0.4944, 0.2429, 0.3343], ["Si", 0.7481, 0.0022, 0.3348], ["Si", 0.5058, 0.7537, 0.3344], ["Si", 0.7497, 0.5029, 0.3327], ["Si", 0.125, 0.125, 0.2918], ["Si", 0.375, 0.375, 0.2918], ["Si", 0.125, 0.625, 0.2918], ["Si", 0.375, 0.875, 0.2918], ["Si", 0.625, 0.125, 0.2918], ["Si", 0.875, 0.375, 0.2918], ["Si", 0.625, 0.625, 0.2918], ["Si", 0.875, 0.875, 0.2918], ["Si", 0.0, 0.0, 0.2501], ["Si", 0.25, 0.25, 0.2501], ["Si", 0.0, 0.5, 0.2501], ["Si", 0.25, 0.75, 0.2501], ["Si", 0.5, 0.0, 0.2501], ["Si", 0.75, 0.25, 0.2501], ["Si", 0.5, 0.5, 0.2501], ["Si", 0.75, 0.75, 0.2501], ["Si", 0.125, 0.375, 0.2084], ["Si", 0.375, 0.125, 0.2084], ["Si", 0.125, 0.875, 0.2084], ["Si", 0.375, 0.625, 0.2084], ["Si", 0.625, 0.375, 0.2084], ["Si", 0.875, 0.125, 0.2084], ["Si", 0.625, 0.875, 0.2084], ["Si", 0.875, 0.625, 0.2084], ["Si", 0.0, 0.25, 0.1668], ["Si", 0.25, 0.0, 0.1668], ["Si", 0.0, 0.75, 0.1668], ["Si", 0.25, 0.5, 0.1668], ["Si", 0.5, 0.25, 0.1668], ["Si", 0.75, 0.0, 0.1668], ["Si", 0.5, 0.75, 0.1668], ["Si", 0.75, 0.5, 0.1668], ["Si", 0.125, 0.125, 0.1251], ["Si", 0.375, 0.375, 0.1251], ["Si", 0.125, 0.625, 0.1251], ["Si", 0.375, 0.875, 0.1251], ["Si", 0.625, 0.125, 0.1251], ["Si", 0.875, 0.375, 0.1251], ["Si", 0.625, 0.625, 0.1251], ["Si", 0.875, 0.875, 0.1251], ["Si", 0.9991, 0.0021, 0.0823], ["Si", 0.2483, 0.2502, 0.0814], ["Si", 0.0032, 0.4979, 0.0837], ["Si", 0.2495, 0.7489, 0.0848], ["Si", 0.4988, 0.0014, 0.083], ["Si", 0.7465, 0.2537, 0.0832], ["Si", 0.4997, 0.498, 0.0827], ["Si", 0.7512, 0.7505, 0.0836], ["Si", 0.1239, 0.3759, 0.0388], ["Si", 0.3741, 0.1254, 0.039], ["Si", 0.1241, 0.8699, 0.0425], ["Si", 0.3702, 0.6214, 0.0429], ["Si", 0.6159, 0.3713, 0.0386], ["Si", 0.8763, 0.1344, 0.0416], ["Si", 0.6302, 0.8777, 0.0421], ["Si", 0.8807, 0.6282, 0.0434], ["Si", 0.9727, 0.279, 0.9971], ["Si", 0.277, 0.9641, 0.0036], ["Si", 0.0232, 0.728, 0.9994], ["Si", 0.2296, 0.5225, 0.9985], ["Si", 0.5137, 0.2242, 0.9938], ["Si", 0.7315, 0.0302, 0.0028], ["Si", 0.4819, 0.7653, 0.0062], ["Si", 0.7706, 0.484, 0.0062], ["O", 0.0518, 0.3373, 0.621], ["O", 0.6213, 0.1212, 0.9882], ["O", 0.5807, 0.8438, 0.7567], ["Al", 0.5014, 0.012, 0.7394], ["Al", 0.6147, 0.2805, 0.4949], ["O", 0.4813, 0.1611, 0.8578], ["Al", 0.1729, 0.6917, 0.8755], ["O", 0.7195, 0.0844, 0.8413], ["O", 0.264, 0.7334, 0.5436], ["O", 0.6855, 0.3018, 0.6941], ["Al", 0.687, 0.6385, 0.8523], ["P", 0.7033, 0.3306, 0.7781], ["Al", 0.424, 0.9123, 0.6616], ["O", 0.0574, 0.9032, 0.5652], ["O", 0.6483, 0.1591, 0.6279], ["O", 0.9252, 0.4004, 0.8854], ["Al", 0.7821, 0.2353, 0.8652], ["O", 0.3025, 0.3295, 0.5802], ["O", 0.5364, 0.9044, 0.8476], ["O", 0.7201, 0.3392, 0.8251], ["O", 0.6767, 0.268, 0.9016], ["O", 0.2194, 0.2525, 0.6676], ["O", 0.9946, 0.4599, 0.8148], ["O", 0.5587, 0.3743, 0.5742], ["P", 0.648, 0.6539, 0.9395], ["O", 0.9152, 0.2423, 0.6703], ["O", 0.478, 0.7536, 0.4968], ["O", 0.3323, 0.4919, 0.7269], ["O", 0.7215, 0.4062, 0.5077], ["O", 0.8605, 0.3861, 0.426], ["O", 0.4749, 0.0481, 0.7908], ["O", 0.9364, 0.176, 0.8709], ["O", 0.1886, 0.0594, 0.602], ["O", 0.2682, 0.669, 0.4608], ["O", 0.1583, 0.57, 0.7677], ["O", 0.9682, 0.7858, 0.9578], ["Al", 0.4135, 0.3661, 0.5448], ["O", 0.3499, 0.4915, 0.8016], ["Al", 0.842, 0.354, 0.7032], ["O", 0.3839, 0.8665, 0.989], ["O", 0.6492, 0.643, 0.5311], ["O", 0.1052, 0.0079, 0.895], ["O", 0.1592, 0.8753, 0.761], ["O", 0.8066, 0.5103, 0.6893], ["O", 0.3709, 0.8733, 0.4287], ["O", 0.5248, 0.0225, 0.4688], ["O", 0.9347, 0.2425, 0.4976], ["Al", 0.1352, 0.6427, 0.6566], ["Al", 0.3675, 0.5157, 0.6738], ["O", 0.3481, 0.6968, 0.7655], ["Al", 0.3297, 0.7221, 0.5949], ["O", 0.8291, 0.3456, 0.7581], ["O", 0.156, 0.7791, 0.8308], ["O", 0.4815, 0.1571, 0.7111], ["O", 0.0158, 0.2338, 0.9526], ["Al", 0.5563, 0.6528, 0.647], ["Al", 0.1073, 0.7522, 0.5582], ["O", 0.4366, 0.4056, 0.8806], ["Al", 0.2096, 0.361, 0.6193], ["O", 0.441, 0.3609, 0.6719], ["O", 0.4004, 0.6176, 0.6305], ["O", 0.3723, 0.3857, 0.4272], ["Al", 0.6567, 0.8394, 0.7081], ["Al", 0.5521, 0.0307, 0.5219], ["O", 0.644, 0.1637, 0.5345], ["O", 0.9797, 0.6534, 0.6727], ["Al", 0.3754, 0.2097, 0.6739], ["Al", 0.0175, 0.495, 0.7622], ["O", 0.032, 0.9694, 0.8163], ["O", 0.612, 0.5965, 0.8988], ["O", 0.1243, 0.6244, 0.9857], ["Al", 0.4045, 0.0142, 0.8452], ["P", 0.9505, 0.5085, 0.8562], ["Al", 0.0694, 0.309, 0.6768], ["Al", 0.3426, 0.0205, 0.5958], ["O", 0.2947, 0.5862, 0.8775], ["O", 0.717, 0.7846, 0.8303], ["O", 0.4962, 0.7409, 0.573], ["O", 0.0397, 0.5992, 0.8764], ["O", 0.5323, 0.5638, 0.6915], ["Al", 0.5642, 0.7907, 0.8067], ["O", 0.2133, 0.9971, 0.9588], ["O", 0.0089, 0.6884, 0.5218], ["Al", 0.3512, 0.6553, 0.5066], ["Al", 0.7042, 0.5628, 0.4844], ["O", 0.3801, 0.9213, 0.7143], ["O", 0.4194, 0.5328, 0.5379], ["O", 0.7808, 0.7389, 0.7007], ["Al", 0.7081, 0.9281, 0.8559], ["P", 0.2978, 0.5622, 0.7652], ["O", 0.8152, 0.2959, 0.5798], ["O", 0.2642, 0.9781, 0.8194], ["Al", 0.9763, 0.0204, 0.8641], ["O", 0.9618, 0.4714, 0.5343], ["O", 0.1897, 0.2443, 0.4622], ["P", 0.0805, 0.0401, 0.5727], ["O", 0.1755, 0.336, 0.8912], ["Al", 0.6567, 0.2428, 0.5832], ["O", 0.5687, 0.5109, 0.4566], ["Al", 0.5842, 0.1384, 0.8158], ["P", 0.1533, 0.9007, 0.807], ["Al", 0.5696, 0.5399, 0.5701], ["O", 0.4591, 0.295, 0.5009], ["O", 0.8276, 0.5728, 0.8496], ["O", 0.1155, 0.104, 0.5333], ["O", 0.7242, 0.6955, 0.4542], ["O", 0.6802, 0.2254, 0.4498], ["P", 0.5662, 0.7652, 0.5329], ["O", 0.6531, 0.2, 0.7718], ["P", 0.2175, 0.9471, 0.9143], ["Al", 0.4215, 0.5349, 0.8469], ["O", 0.3434, 0.868, 0.6182], ["Al", 0.0667, 0.1654, 0.4863], ["O", 0.0431, 0.0363, 0.4557], ["O", 0.5543, 0.8087, 0.6661], ["O", 0.9173, 0.6144, 0.7463], ["O", 0.7184, 0.5587, 0.9643], ["Al", 0.6288, 0.1518, 0.6802], ["O", 0.7987, 0.9856, 0.9619], ["O", 0.0147, 0.5427, 0.4617], ["O", 0.6451, 0.0035, 0.7054], ["O", 0.4611, 0.2569, 0.949], ["O", 0.6351, 0.8854, 0.5321], ["O", 0.2021, 0.8068, 0.913], ["O", 0.9671, 0.0953, 0.594], ["O", 0.2317, 0.7198, 0.6897], ["O", 0.7264, 0.7647, 0.9281], ["Al", 0.2884, 0.4354, 0.9059], ["O", 0.018, 0.3941, 0.7188], ["O", 0.4038, 0.0724, 0.6442], ["O", 0.5327, 0.6952, 0.9628], ["O", 0.8551, 0.924, 0.8832], ["Al", 0.5693, 0.4129, 0.7051], ["O", 0.4272, 0.0317, 0.5534], ["O", 0.1561, 0.6943, 0.6066], ["Al", 0.9239, 0.2373, 0.6144], ["Al", 0.2744, 0.8041, 0.7311], ["O", 0.2096, 0.4913, 0.6536], ["O", 0.2918, 0.4738, 0.9572], ["Al", 0.0324, 0.2824, 0.9023], ["O", 0.3379, 0.9871, 0.8952], ["O", 0.8687, 0.3863, 0.9879], ["Al", 0.8626, 0.3437, 0.5286], ["P", 0.8721, 0.63, 0.7019], ["O", 0.6094, 0.4219, 0.7603], ["O", 0.8755, 0.8737, 0.4291], ["Al", 0.8525, 0.8654, 0.9347], ["Al", 0.5193, 0.2708, 0.8987], ["O", 0.6498, 0.5846, 0.6127], ["P", 0.9366, 0.578, 0.5036], ["O", 0.5397, 0.6356, 0.8267]]}, "definitions": "The barrier for holes is the channel's valence edge less the insulator's, and that for electrons is the insulator's conduction edge less the channel's. By our own rule, the glass's valence edge passes over one filled level for every 20 anions, which in oxides usually puts it 0.2 to 0.7 eV under the highest, and with nitrogen can put it further. Its conduction edge passes over up to as many empty levels that are spread over fewer than ten atoms.", "run_times": ["r²SCAN and HSE06 on the channel's crystal in our DFT code (8 atoms): 26 s on 16 vCPUs (Intel Xeon).", "melt, quench and vibrations of the glass with PET-MAD, 6 runs (119 atoms): 1,137 to 1,260 s each on 4 vCPUs (Intel Xeon).", "r²SCAN relaxation of the glass in our DFT code, 6 runs (119 atoms): 108 to 383 s each on 16 vCPUs (AMD EPYC, Intel Xeon).", "levels of the glass in our DFT code, once with HSE06 and twice with dielectric-dependent PBE0, 6 runs (119 atoms): 293 to 445 s each on 16 vCPUs (AMD EPYC).", "melt and quench of the insulator on the channel with PET-MAD, 10 runs (239 atoms): 562 to 1,714 s each on 16 vCPUs (AMD EPYC, Intel Xeon).", "r²SCAN relaxation of the stack in our DFT code, 10 runs (239 atoms): 91 to 303 s each on 16 vCPUs (AMD EPYC, Intel Xeon)."]}